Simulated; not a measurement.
{"formula": "HfZrO4", "space_group": "Cmmm", "property": "a dopant's or impurity's charge states, levels and formation energy", "of": {"defect": "Pb on Hf's site"}, "series": ["Guests on Hf's site in HfZrO4 (Cmmm)", "Pb on Hf's site in different crystals"], "results": {"r²SCAN": {"method": {"name": "r²SCAN supercell at one k-point, searched from several starting structures in PBEsol, corrected for its size, and set against HSE06's band edges, with the energies of the states that are stable or nearly so from a larger supercell of 144 atoms", "program": "VASP 6.6.1 for the supercells and the alignment of the band edges, and our DFT code for the host's permittivities, gap in HSE06 and competing phases, with our own scripts for the search, the relaxations and the size correction", "known_error": "As it's run here, against 16 measured levels of s and p elements on a site (12 in Si or Ge), this method was 0.09 eV off on average, or 7% of the gap (34% at worst), where guessing mid-gap is 31% off. That passed our mark. It gave no value for 2 more. The tests of the method as it's run here weren't blind: the calculation, and our rules for which values count, were refined after results on those cases had been seen, though nothing was fitted to them. Formation energies were checked only for 8 interstitial 3d metals in Si, and were 0.43 eV (16%) from measured ones on average, and mostly too low.", "formation_energies": "They are VASP's, all lowered by 0.28 eV, which is our DFT code's difference from it on single points at a charge of 0, each with its own elements. That is because VASP's PAW files here are lighter. At a charge of −2 the shifted energy still lies about 0.18 eV below our DFT code's."}, "values": {"host_band_gap_in_HSE06_eV": 5.3, "stable_charges": [0, -2], "transition_levels": [{"charges": "0/-2", "above_valence_band_eV": 2.81, "below_conduction_band_eV": 2.49}], "formation_energy_with_fermi_level_at_valence_band_top_eV": {"0": 0.83, "-1": 3.84, "-2": 6.44}, "formation_energy_with_fermi_level_in_mid_gap_eV": 0.83, "growth_for_these_energies": {"favours_the_defect": "most", "chemical_potentials_from_elements_at_0_K_eV": {"Pb": -1.39, "Hf": -9.21}, "in_equilibrium_with": ["the phases into which the crystal would decompose, in its place", "O₂ gas at 1000 K and 1 bar", "solid PbO from the Materials Project", "solid HfO₂ from the Materials Project"]}, "capture_of_a_carrier": {"charge_before": -1, "captures": "electron", "zero_phonon_line_eV": 2.69, "relaxation_energy_eV": 1.01, "mean_phonon_energy_meV": 72, "huang_rhys_factor": 14.0, "classical_barrier_to_nonradiative_capture_eV": 0.71, "emission_peak_if_radiative_eV": 1.68, "emission_width_at_300_K_eV": 0.67}}, "bader_charges": {"method": "Bader's partition of r²SCAN's density in our DFT code, on VASP's structures and spins, in units of e. They are usually much smaller than formal charges.", "by_the_cell's_charge": {"0": {"guest": 2.24, "atom_that_it_replaces": 2.75, "nearest_neighbours": [{"element": "O", "count": 6, "mean_charge": -1.28, "in_the_perfect_crystal": -1.37}]}, "−2": {"guest": 1.44, "atom_that_it_replaces": 2.75, "nearest_neighbours": [{"element": "O", "count": 6, "mean_charge": -1.31, "in_the_perfect_crystal": -1.37}]}}}, "second_code": {"method": "Our DFT code repeated the stable states in r²SCAN as single points on VASP's structures and spins, with its own PAW files and its own energies of the elements. It then searched each for a lower electronic state, with the spin free and the atoms held. The structures, the band edges, any change in a larger supercell and any hydrogen-like estimate are taken from the first calculation, so those aren't checked. For a localised carrier only the closed shell at its structure was repeated, since its energy is taken from that.", "levels_above_valence_band": {"(0/−2)": {"VASP_eV": 2.81, "dft_eV": 2.9, "difference_as_percent_of_the_gap": 1.7}}, "formation_energy_from_the_elements_in_mid_gap": {"VASP_eV": 8.92, "dft_eV": 8.65, "difference_as_percent": -3.1}, "search_by_charge": {"0": "It found no state more than 0.05 eV lower.", "−2": "It found no state more than 0.05 eV lower."}}, "g0w0": {"method": "Our DFT code ran G₀W₀ from r²SCAN, without spin–orbit coupling, on the host's own cell, with a k-mesh of 5×3×3, and on the defect's closed shells, with the supercell's 72 sites and one k-point. A closed shell's quasiparticle gives the level with the atoms held, and our own code corrects that for the cell's size, taking its charge as a point. VASP's energy of the relaxation that follows is added where an electron leaves, and subtracted where one arrives. A level that takes several electrons at once is the mean of its steps. These levels weren't converged in the cell's size or checked against measurements, and a d or f level can depend strongly on the functional from which G₀W₀ starts.", "host's_gap_eV": 5.73, "levels": {"(0/−2)": {"r²SCAN's_level_as_percent_of_HSE06's_gap": 53, "G₀W₀'s_level_above_its_valence_band_eV": 2.85, "as_percent_of_its_gap": 50, "steps": [{"from_charge": 0, "to_charge": -1, "G₀W₀'s_level_with_the_atoms_held_eV": 4.33, "r²SCAN's_relaxation_energy_eV": 1.15, "change_in_a_larger_supercell_eV": -0.02}, {"from_charge": -2, "to_charge": -1, "G₀W₀'s_level_with_the_atoms_held_eV": 1.74, "r²SCAN's_relaxation_energy_eV": 0.84, "change_in_a_larger_supercell_eV": -0.04}]}}}}, "HSE06": {"method": {"name": "HSE06 supercell at one k-point, with the atoms relaxed from where r²SCAN left them after a search in PBEsol, and corrected for its size, with r²SCAN's changes of energy in a larger supercell of 144 atoms", "program": "Our DFT code, after the semilocal runs in VASP 6.6.1, with our own scripts for the search, the relaxations and the size correction", "known_error": "As it's run here, against 18 measured levels of s and p elements on a site (13 in Si or Ge), this method was 0.08 eV off on average, or 9% of the gap (36% at worst), and mostly too high, where guessing mid-gap is 32% off. That passed our mark. The tests of the method as it's run here weren't blind: the calculation, and our rules for which values count, were refined after results on those cases had been seen, though nothing was fitted to them."}, "values": {"stable_charges": null, "transition_levels": null}}, "DD-RSH-CAM": {"method": {"name": "DD-RSH-CAM supercell at one k-point, with the atoms relaxed from where r²SCAN left them after a search in PBEsol, and corrected for its size, with r²SCAN's changes of energy in a larger supercell of 144 atoms", "program": "Our DFT code, after the semilocal runs in VASP 6.6.1, with our own scripts for the search, the relaxations and the size correction", "known_error": "As it's run here, against 16 measured levels of s and p elements on a site (13 in Si or Ge), this method was 0.10 eV off on average, or 10% of the gap (42% at worst), and mostly too high, where guessing mid-gap is 31% off. That passed our mark. It gave no value for 2 more. The tests of the method as it's run here weren't blind: the calculation, and our rules for which values count, were refined after results on those cases had been seen, though nothing was fitted to them."}, "values": {"host_band_gap_eV": 6.52, "stable_charges": null, "transition_levels": [{"charges": "+1/0", "above_valence_band_eV": null, "below_conduction_band_eV": null}, {"charges": "0/-2", "above_valence_band_eV": 3.7, "below_conduction_band_eV": 2.82}]}}}, "agreement": "This defect has no settled list of stable charges in HSE06 or DD-RSH-CAM, so the functionals aren't compared on those, or on whether it has donor or acceptor levels. The one level that can be compared is (0/−2): r²SCAN and DD-RSH-CAM put it 53% and 57% of the way up their gaps, and differ by 4% of the gap. Levels that aren't settled in HSE06 and DD-RSH-CAM are left out of this comparison, and may differ more. These results aren't independent: the hybrids start from r²SCAN's structures and spins, or from each other's, and try no other charge, and r²SCAN takes HSE06's band edges.", "formation_energy_from_the_elements_in_mid_gap": {"about": "The guest comes from its element at 0 K, and any atom that it replaces returns to its own, so no compound limits their chemical potentials. The Fermi level is in the middle of HSE06's gap, and each method has its own lowest charge there. The elements have r²SCAN's structures and magnetic orders in each method, but for weak moments and moves worth under 0.05 eV, and any change that r²SCAN found in a larger supercell is added in each. Unless it's noted otherwise, the r²SCAN and rev-vdW-DF2 values are VASP's, shifted by our DFT code's difference from it on single points in r²SCAN. The HSE06 value comes from the same code and supercells as its levels, with no dispersion forces. The rev-vdW-DF2 value comes from single points in VASP on r²SCAN's structures and spins, at each charge within 0.5 eV of the lowest in r²SCAN. HSE06's and rev-vdW-DF2's formation energies haven't been checked against measurements. The shift of VASP's values is 0.28 eV downwards.", "r²SCAN": {"program": "VASP, shifted towards our DFT code", "charge": 0, "energy_eV": 8.65}, "HSE06": {"no_value": "It isn't settled in this method."}, "rev-vdW-DF2": {"program": "VASP, shifted towards our DFT code", "charge": 0, "energy_eV": 8.36}, "agreement": {"on_the_sign": "they agree", "spread_eV": 0.29, "spread_as_percent_of_the_mean_size": 3}}, "explaining_quantities": {"about": "These are for the first supercell, and the charges that came out stable, except those whose energy is only an estimate. Each functional relaxes from the last one's structure, and stops once it's predicted to gain under 8 meV more (16 in r²SCAN, after its first step), so distances may be a few hundredths of an Å off its own minimum, or still the last one's. One k-point can split bonds that should be equal, by as much as 6% for a soft centre in a narrow gap, and so a splitting of that size doesn't show a real distortion. A guest's move off its site may be false too. Orbitals are Kohn–Sham ones at the supercell's one k-point, which misses the band edges, and count from that functional's own valence-band top with no correction for the cell's charge, so they aren't transition levels. The nearest atoms needn't all be bonded.", "host_band_edges_on_r²SCAN's_structure_with_the_mean_potentials_aligned": {"r²SCAN": {"valence_band_top_eV": 0.0, "conduction_band_bottom_eV": 4.17}, "HSE06": {"valence_band_top_eV": -0.7, "conduction_band_bottom_eV": 4.59}}, "host_static_permittivity_in_r²SCAN_principal_values": [27.3, 30.3, 32.2], "r²SCAN": {"moments_and_shares": "within VASP's atomic spheres", "nearest_atoms_of_the_replaced_atom_Å": {"O": [2.08, 2.08, 2.09, 2.09, 2.09, 2.09]}, "by_charge": {"+1": {"is_settled": false, "nearest_atoms_Å": {"O": [2.12, 2.12, 2.14, 2.14, 2.17, 2.28]}, "guest_off_its_site_Å": 0.11, "largest_move_of_a_host_atom_Å": 0.16, "percent_of_the_trapped_carrier_on_the_guest": 0}, "0": {"nearest_atoms_Å": {"O": [2.13, 2.13, 2.18, 2.18, 2.18, 2.18]}, "guest_off_its_site_Å": 0.0, "largest_move_of_a_host_atom_Å": 0.09, "the_cell's_moment_μB": 0, "highest_filled_orbital": {"eV": -0.15, "percent_on_the_guest": 0}, "lowest_empty_orbital": {"eV": 2.89, "percent_on_the_guest": 36}}, "-2": {"no_atom_moved_in_this_functional": true, "nearest_atoms_Å": {"O": [2.31, 2.31, 2.41, 2.41, 2.42, 2.42]}, "guest_off_its_site_Å": 0.01, "largest_move_of_a_host_atom_Å": 0.34, "the_cell's_moment_μB": 0, "highest_filled_orbital": {"eV": 1.49, "percent_on_the_guest": 33}, "lowest_empty_orbital": {"eV": 4.36, "percent_on_the_guest": 0}}}}, "HSE06": {"moments_and_shares": "Hirshfeld's and Voronoi's, in our DFT code", "nearest_atoms_of_the_replaced_atom_Å": {"O": [2.09, 2.09, 2.1, 2.1, 2.1, 2.1]}, "by_charge": {"+2": {"is_settled": false, "nearest_atoms_Å": {"O": [2.04, 2.06, 2.09, 2.16, 2.16, 2.41]}, "guest_off_its_site_Å": 0.37, "largest_move_of_a_host_atom_Å": 1.15, "the_cell's_moment_μB": 0, "highest_filled_orbital": {"eV": -0.15, "percent_on_the_guest": 0}, "lowest_empty_orbital": {"eV": 3.74, "percent_on_the_guest": 31}}, "0": {"is_settled": false, "nearest_atoms_Å": {"O": [2.12, 2.13, 2.15, 2.15, 2.16, 2.16]}, "guest_off_its_site_Å": 0.0, "largest_move_of_a_host_atom_Å": 0.06, "the_cell's_moment_μB": 0, "highest_filled_orbital": {"eV": -0.15, "percent_on_the_guest": 0}, "lowest_empty_orbital": {"eV": 4.2, "percent_on_the_guest": 28}}, "-2": {"is_settled": false, "nearest_atoms_Å": {"O": [2.32, 2.32, 2.42, 2.42, 2.42, 2.42]}, "guest_off_its_site_Å": 0.01, "largest_move_of_a_host_atom_Å": 0.33, "the_cell's_moment_μB": 0, "highest_filled_orbital": {"eV": 1.79, "percent_on_the_guest": 30}, "lowest_empty_orbital": {"eV": 5.5, "percent_on_the_guest": 0}}}}, "DD-RSH-CAM": {"moments_and_shares": "Hirshfeld's and Voronoi's, in our DFT code", "nearest_atoms_of_the_replaced_atom_Å": {"O": [2.09, 2.09, 2.09, 2.09, 2.1, 2.1]}, "by_charge": {"+2": {"is_settled": false, "nearest_atoms_Å": {"O": [2.03, 2.05, 2.09, 2.15, 2.15, 2.39]}, "guest_off_its_site_Å": 0.36, "largest_move_of_a_host_atom_Å": 1.17, "the_cell's_moment_μB": 0, "highest_filled_orbital": {"eV": -0.15, "percent_on_the_guest": 0}, "lowest_empty_orbital": {"eV": 4.97, "percent_on_the_guest": 31}}, "+1": {"is_settled": false, "nearest_atoms_Å": {"O": [2.1, 2.1, 2.1, 2.1, 2.14, 2.31]}, "guest_off_its_site_Å": 0.14, "largest_move_of_a_host_atom_Å": 0.2, "the_cell's_moment_μB": 1, "moment_on_the_guest_μB": 0.01, "highest_filled_orbital": {"eV": -0.17, "percent_on_the_guest": 0}, "lowest_empty_orbital": {"eV": 3.29, "percent_on_the_guest": 1}}, "0": {"is_settled": false, "nearest_atoms_Å": {"O": [2.12, 2.12, 2.14, 2.14, 2.14, 2.14]}, "guest_off_its_site_Å": 0.0, "largest_move_of_a_host_atom_Å": 0.05, "the_cell's_moment_μB": 0, "highest_filled_orbital": {"eV": -0.16, "percent_on_the_guest": 0}, "lowest_empty_orbital": {"eV": 5.48, "percent_on_the_guest": 28}}, "-2": {"is_settled": false, "nearest_atoms_Å": {"O": [2.33, 2.33, 2.42, 2.42, 2.42, 2.42]}, "guest_off_its_site_Å": 0.01, "largest_move_of_a_host_atom_Å": 0.34, "the_cell's_moment_μB": 0, "highest_filled_orbital": {"eV": 2.07, "percent_on_the_guest": 32}, "lowest_empty_orbital": {"eV": 6.66, "percent_on_the_guest": 0}}}}}, "structure": {"host": {"relaxed_in": "r²SCAN", "relaxed_by": "our DFT code", "cell": {"a": 6.855, "b": 6.871, "c": 3.238}, "sites": [["Hf", "2a", 0, 0, 0], ["Zr", "2c", 0.5, 0, 0.5], ["O", "4g", 0.3043, 0, 0], ["O", "4j", 0, 0.1935, 0.5]], "starting_structure": "a calculated one from the Materials Project"}, "defect_in_r²SCAN": {"supercell_vectors_Å": [[6.855, -6.871, 0.0], [-6.855, -6.871, 0.0], [0.0, 0.0, -9.715]], "the_16_nearest_atoms_from_the_guest_by_charge_Å": {"+1, not settled": [["O", 2.11, 0.12, 0.05], ["O", -2.11, 0.12, 0.05], ["O", 0.0, -1.26, 1.72], ["O", 0.0, -1.3, -1.7], ["O", 0.0, 1.44, -1.62], ["O", 0.0, 1.47, 1.75], ["Hf", 0.0, 0.12, -3.21], ["Hf", 0.0, -0.01, 3.37], ["O", -1.34, -3.33, 0.03], ["O", 1.34, -3.33, 0.03], ["Zr", 0.0, -3.38, -1.59], ["Zr", 0.0, -3.37, 1.66], ["O", -1.34, 3.51, 0.06], ["O", 1.34, 3.51, 0.06], ["Zr", 3.44, 0.11, -1.6], ["Zr", -3.45, 0.11, -1.6]], "0": [["O", 2.13, 0.0, 0.0], ["O", -2.13, 0.0, 0.0], ["O", 0.0, -1.37, 1.69], ["O", 0.0, -1.37, -1.69], ["O", 0.0, 1.37, 1.69], ["O", 0.0, 1.37, -1.69], ["Hf", 0.0, 0.0, -3.26], ["Hf", 0.0, 0.0, 3.26], ["O", -1.34, -3.43, 0.0], ["O", 1.34, 3.43, 0.0], ["O", 1.34, -3.43, 0.0], ["O", -1.34, 3.43, 0.0], ["Zr", 0.0, -3.45, 1.62], ["Zr", 0.0, -3.45, -1.62], ["Zr", 0.0, 3.45, -1.62], ["Zr", -3.45, 0.0, -1.63]], "-2": [["O", 2.31, 0.02, 0.0], ["O", -2.31, 0.01, 0.0], ["O", 0.0, 1.48, 1.91], ["O", -0.01, 1.48, -1.91], ["O", 0.0, -1.47, 1.92], ["O", -0.01, -1.47, -1.92], ["Hf", 0.0, 0.01, -3.26], ["Hf", 0.0, 0.01, 3.26], ["O", 1.34, -3.41, 0.0], ["O", -1.35, -3.41, 0.0], ["O", 1.34, 3.43, 0.0], ["O", -1.35, 3.43, 0.0], ["Zr", 0.0, -3.44, 1.63], ["Zr", 0.0, -3.44, -1.63], ["Zr", 0.0, 3.46, 1.63], ["Zr", 0.0, 3.46, -1.63]]}}}, "notes": {"on all the methods": ["Charges from +2 to −2 were calculated, in a supercell of 72 atoms whose images lie 9.7 Å apart. There, at one mean-value k-point, away from Γ, VASP relaxed 35 defect structures with PBEsol, and then, with r²SCAN, the best at each charge that the defect held. A relaxation stops, often at its first step in the second functional, once it is predicted to gain under 4 meV more in the first or 8 meV in the second (16 after its first step), and that gain is counted. One that runs out of steps may have up to 50 meV left. The size correction (after Kumagai and Oba) uses a static permittivity of 27 to 32 by axis. Of the structures in PBEsol, 12 began from random distortions, at charges of 0, −1 and −2. Where PBEsol left other forms near the best there, the lowest few were relaxed in r²SCAN too. Last, three in PBEsol began from the best structure of a nearby charge. That stage found no clearly lower state that is counted.", "An electron that might trap itself beside it wasn't sought.", "Every value leaves out spin–orbit coupling, which in r²SCAN hardly changes the host's gap.", "The host was relaxed with its symmetry kept. On a coarser k-mesh that both codes took, VASP's gap with the supercell's PAW files differs from our DFT code's in HSE06 by −0.014 eV (−0.3%), and in DD-RSH-CAM by −0.007 eV (−0.1%).", "DD-RSH-CAM's share of exact exchange comes from the electronic permittivity in r²SCAN, and wasn't made self-consistent. Fitted to the screening in the random-phase approximation on r²SCAN's bands, its inverse range is 1.44 Å⁻¹.", "The search can still miss a lower structure. In 91 settled defects of a random sample, twelve further random starting structures at each charge that they held lowered the least energy at some Fermi level by over 0.1 eV in 11, in r²SCAN's first supercell. The median of those falls was 0.4 eV (17% of the gap), and the largest 1.9 eV. Counting unstable charges too, 27 of 424 states fell by over 0.1 eV. This record's values include no such further random structures.", "To scale any error here, 0.1 eV is 1.9% of this crystal's gap in HSE06. The tests and other runs of ours that the methods' notes cite mostly used earlier builds of the programs."], "on r²SCAN": ["Aligned by the mean electrostatic potential, HSE06's valence-band top lies 0.70 eV below r²SCAN's, and its conduction-band bottom 0.42 eV above r²SCAN's, whose gap is 4.17 eV with the supercell's settings. Unless it is said below, a deep level stays put while those edges move, so its depth changes by that edge's shift.", "With r²SCAN, VASP also relaxed the states that are stable or nearly so in a larger supercell, of 144 atoms whose images lie 13.7 Å apart, and corrected them likewise. That changed their energies by −0.06 eV at +1 with the hole trapped, −0.02 eV at 0, −0.05 eV at −1 and −0.08 eV at −2. The results include those changes, while the structures and the relaxation that follows a capture are the first cell's. Any other charge takes the change of the nearest one that was repeated without a trapped carrier. Counting from the valence-band top, the first cell alone gave (+1/0) at 0.28 eV; (0/−2) at 2.84 eV. Not all of that is settled.", "The level (0/−2) takes more than one electron at once (negative U), and there the charge −1 lies 0.20 eV higher.", "At a charge of 0, it has 6 O at 2.13 to 2.18 Å, where Hf had 6 O at 2.09 Å. At a charge of −2, it has 6 O at 2.31 to 2.42 Å, where Hf had 6 O at 2.09 Å. At a charge of +1 the defect has the localised hole. 74% of its orbital is on one O. The O's bond to Hf, of 2.08 Å, lengthens by 0.12 Å, its bond to Zr, of 2.09 Å, lengthens by 0.14 Å, and its bond to Pb, of 2.18 Å, lengthens by 0.11 Å.", "At a charge of +2 it or the atoms near it can rearrange, but the best such structure that was found misses being stable by 0.61 eV where it comes nearest: it has 6 O at 2.04 to 2.42 Å, where Hf had 6 O at 2.09 Å, and lies 0.4 Å off the site, and one O atom has moved 1.1 Å off its site, and two O have formed a bond of 1.52 Å.", "These energies put the crystal 53 meV per atom above its competing phases of other formulas, so it is taken as level with them, which narrows the chemical potentials' range or fixes them.", "At a charge of −1 the defect can capture an electron from the conduction-band bottom, which frees 2.69 eV. The atoms then move, by 1.2 amu^½ Å in mass-weighted distance, and give 1.01 eV to phonons, so the emission peaks at 1.68 eV. Of that relaxation, 0.38 eV is the correction for the cell's size, mostly for the ions' polarisation beyond it. The motion and its forces are only those within the cell. By the forces that set off that motion, the phonons' mean energy is 72 meV, and so the Huang–Rhys factor is 14. That makes the band 0.63 eV wide at half its height in the cold, and 0.67 eV at 300 K. The two states' parabolas cross 0.71 eV up, which is the classical barrier to capture without light. Any error in HSE06's gap passes into these energies. This capture is at the level (−1/−2), 2.61 eV above the valence-band top and 2.69 eV below the conduction-band bottom. That isn't among the levels above, since the state at a charge of −1 misses being stable by 0.20 eV where it comes nearest. In that state, with one unpaired electron and 33% of the atoms' spin on one Pb, it has 6 O at 2.23 to 2.31 Å, where Hf had 6 O at 2.09 Å. Stiff modes rule the phonons' mean energy, so the Huang–Rhys factor is a lower bound. The electron is taken from its band's edge, though by this method it first traps itself in this crystal, by 0.37 eV, which would lower the zero-phonon line by as much. In our tests of an earlier version of this method in GaN, emission peaks were 0.15 to 0.9 eV too low, or 4 to 26% of its gap.", "Spin–orbit coupling is left out, and could move a level in the 6p shell of Pb by half an eV or more, though hardly one in its 6s shell.", "A hole traps itself beside it by 0.32 eV, and in the perfect crystal by 0.34 eV, so the defect hardly binds it, and the energy and levels at a charge of +1 aren't counted.", "These numbers aren't settled, and are only for information. With the Fermi level at the valence-band top, the formation energy came out at 1.12 eV at a charge of +2 and 0.51 eV at +1. A localised carrier's energy is from an orbital of the distorted cell without it, and moves with its band edge from r²SCAN to HSE06. Counted from the valence-band top, the runs put the level (+1/0) at 0.32 eV.", "O₂ is taken as no richer than at 1000 K and 1 bar, and all else is at 0 K. With the Fermi level less than 2.08 eV below the conduction-band bottom its energy is below zero, so it would form until it had pushed the Fermi level back. No growth is in equilibrium with so unstable a crystal. ", "HSE06 often makes so wide a gap too narrow, by a few tenths of an eV or, in the widest, by over 2 eV, so levels may lie further from one edge or both than is given, and one just inside the true gap may be missed. The edges' error also passes into the formation energies of charged states, and of those with a shallow or localised carrier.", "The chemical potentials rest on energies at 0 K in r²SCAN, by our DFT code, of the elements, the host and any competing phases, each relaxed within its symmetry and searched for lower magnetic states in small cells. Those phases were picked from lists of known and predicted crystals by earlier calculations and learned potentials' estimates, so one may have been missed. Unmeasured cells that seem to be only the host with a little of the guest weren't counted.", "Only the nearest neighbours are listed, so longer bonds may be left out."], "on HSE06": ["Our DFT code then relaxed the perfect cell and six of the defect's structures in HSE06, on the same lattice. The perfect cell's atoms moved by up to 0.01 Å, which gained 0.09 eV, and the defect's structures were given the same moves beforehand. The valence-band top and the gap of 5.36 eV are HSE06's by our DFT code for the crystal's own cell, whose atoms were relaxed likewise, but on a k-mesh and with its symmetry kept. That widened the gap by 0.06 eV.", "At each structure's end our DFT code searched for a lower electronic state, with the net spin free. The atoms were held in that search, so it can miss a state that is lower only once they have moved. For the states that count it found none more than 0.03 eV lower.", "With r²SCAN, VASP also relaxed the states that are stable or nearly so in a larger supercell, of 144 atoms whose images lie 13.7 Å apart, and corrected them likewise. That changed their energies by −0.06 eV at +1, −0.02 eV at 0, −0.05 eV at −1 and −0.08 eV at −2. HSE06 wasn't run in that cell, and its energies at those charges are given the same changes. Any other charge takes the change of the nearest one that was repeated without a trapped carrier. Where its own hole is spread and not trapped, that state takes the change of the one without it.", "Its levels in HSE06 aren't settled, since the study in r²SCAN, with self-interaction taken out, traps a hole on it, and the hybrid binds it less than that study does, and by under 0.6 eV if at all, starting from a structure from that study.", "Counting from the valence-band top, the study from r²SCAN's energies, in HSE06's gap of 5.30 eV on r²SCAN's structure, has (+1/0) at 0.32 eV; (0/−2) at 2.81 eV. That study's energy at a charge of +1 isn't plain r²SCAN's, whose self-interaction tends to spread a carrier. The trapped hole's energy is taken from its orbital, as calculated in the same structure without that carrier. Not all of that study's levels are settled.", "These further numbers aren't settled. By HSE06's own states, at +2, +1, 0, −1 and −2, (+1/0) lies 0.15 eV above the valence-band top, and (0/−2) lies 2.44 eV below the conduction-band bottom."], "on DD-RSH-CAM": ["Our DFT code then relaxed the perfect cell and six of the defect's structures in DD-RSH-CAM, on the same lattice. The perfect cell's atoms moved by up to 0.02 Å, which gained 0.13 eV, and the defect's structures were given the same moves beforehand. The valence-band top and the gap of 6.52 eV are DD-RSH-CAM's by our DFT code for the crystal's own cell, whose atoms were relaxed likewise, but on a k-mesh and with its symmetry kept. That widened the gap by 0.09 eV. DD-RSH-CAM's share of exact exchange falls from 100% at short range to 22% at long range, which is the inverse of the crystal's electronic permittivity, and is half way between at 0.3 Å. Where a band edge is made of d levels whose shell isn't full, DD-RSH-CAM's gap can be far too wide: by 1 to 3 eV in the monoxides from MnO to NiO (Liu et al., 2020, J. Phys.: Condens. Matter 32, 015502). In our tests it is 0.7 eV too wide in TiO₂, whose shell is empty, and in LiCoO₂, whose cobalt has no moment, it is 6.5 eV where HSE06 gives 4.2.", "The study in r²SCAN has these doubts. A hole traps itself beside it by 0.32 eV, and in the perfect crystal by 0.34 eV, so the defect hardly binds it, and the energy and levels at a charge of +1 aren't counted. The hybrid started only from its structures, so a level beside a charge of +1 isn't settled here either.", "At a charge of +2, some of the holes are in a bond between the host's own O atoms. In DD-RSH-CAM the lowest such bond that we found in the perfect crystal, calculated likewise, has its own level (+2/0) 0.93 eV above the valence-band top. The defect's state in DD-RSH-CAM lies 0.29 eV higher than it would with such holes in such bonds far away (by that bond's energy in the first supercell), so they are taken as the host's, and that method counts no charge from +2 up. Whether a charge more positive than +1 is stable isn't known.", "At each structure's end our DFT code searched for a lower electronic state, with the net spin free. The atoms were held in that search, so it can miss a state that is lower only once they have moved. For the states that count it found none more than 0.03 eV lower.", "With r²SCAN, VASP also relaxed the states that are stable or nearly so in a larger supercell, of 144 atoms whose images lie 13.7 Å apart, and corrected them likewise. That changed their energies by −0.06 eV at +1, −0.02 eV at 0, −0.05 eV at −1 and −0.08 eV at −2. DD-RSH-CAM wasn't run in that cell, and its energies at those charges are given the same changes. Any other charge takes the change of the nearest one that was repeated without a trapped carrier. Where its own hole is spread and not trapped, that state takes the change of the one without it.", "As the Fermi level rises through the gap, the defect's charge seems to go from +2 to +1, then 0, then −2. (+2/+1) isn't settled, and came out 0.41 eV above the valence-band top and 6.11 eV below the conduction-band bottom. (+1/0) isn't settled, and came out 1.14 eV above the valence-band top and 5.38 eV below the conduction-band bottom. (0/−2) lies 3.70 eV above the valence-band top and 2.82 eV below the conduction-band bottom. It takes more than one electron at once (negative U), and there the charge −1 lies 0.31 eV higher.", "Counting from the valence-band top, the study from r²SCAN's energies, in HSE06's gap of 5.3 eV, has (+1/0) at 0.32 eV; (0/−2) at 2.81 eV. That puts (+1/0) 4.98 eV and (0/−2) 2.49 eV below HSE06's conduction-band bottom. That study's energy at a charge of +1 isn't plain r²SCAN's, whose self-interaction tends to spread a carrier. The trapped hole's energy is taken from its orbital, as calculated in the same structure without that carrier. Not all of that study's levels are settled.", "At a charge of 0, it has 6 O at 2.14 Å, where Hf had 6 O at 2.10 Å. At a charge of +1, with one unpaired electron and 87% of the atoms' spin on one O, it has 6 O at 2.10 to 2.31 Å, where Hf had 6 O at 2.10 Å. At a charge of +2, it has 6 O at 2.03 to 2.39 Å, where Hf had 6 O at 2.10 Å, and lies 0.4 Å off the site, and one O atom has moved 1.2 Å off its site, and two O have formed a bond of 1.46 Å. At a charge of −2, it has 6 O at 2.33 to 2.42 Å, where Hf had 6 O at 2.10 Å.", "The defect's own relaxation in DD-RSH-CAM gained 0.15 eV at +2, 0.08 eV at +1, 0.04 eV at 0, 0.02 eV at −1 and 0.01 eV at −2. With self-interaction taken out, the study in r²SCAN traps a hole 0.32 eV from the valence-band top, at a charge of +1. Methods can differ by half an eV or more on such a carrier, even on one structure.", "The following capture's numbers are only for information, and aren't settled, since one of its two states isn't counted as stable. At a charge of −2 the defect can capture a hole from the valence-band top, which frees 3.39 eV. The atoms then move, by 1.4 amu^½ Å in mass-weighted distance, and give 1.10 eV to phonons, so the emission peaks at 2.30 eV. Of that relaxation, 0.32 eV is the correction for the cell's size, mostly for the ions' polarisation beyond it. The motion and its forces are only those within the cell. By the forces that set off that motion, the phonons' mean energy is 69 meV, and so the Huang–Rhys factor is 16. That makes the band 0.65 eV wide at half its height in the cold, and 0.70 eV at 300 K. The two states' parabolas cross 1.2 eV up, which is the classical barrier to capture without light. Any error in DD-RSH-CAM's gap passes into these energies. This capture is at the level (−1/−2), 3.39 eV above the valence-band top and 3.13 eV below the conduction-band bottom. That isn't among the levels above, since the state at a charge of −1 misses being stable by 0.31 eV where it comes nearest. In that state, with one unpaired electron and 32% of the atoms' spin on one Pb, it has 6 O at 2.23 to 2.28 Å, where Hf had 6 O at 2.10 Å.", "Spin–orbit coupling is left out, and could move a level in the 6p shell of Pb by half an eV or more, though hardly one in its 6s shell.", "The search can miss holes that are trapped on separate anions, and the hybrid was given a further start for them only where its notes say so, on one choice of atoms. So a state with several holes may lie lower than any here, by some tenths of an eV or more, which would move or add levels on the valence band's side.", "This Pb has no valence electron left to give once the defect's charge is 0, so at +2 the further holes are on the host's atoms.", "Only the nearest neighbours are listed, so longer bonds may be left out."]}, "run_times": ["HSE06 single point, with a search for lower states, in our DFT code (72 atoms): 493 s on 8 vCPUs (AMD EPYC).", "HSE06 relaxation, with a search for lower states, in our DFT code, 7 runs (72 atoms): 308 to 2,296 s each on 8 vCPUs (AMD EPYC, Intel Xeon).", "HSE06 band edges of the host in our DFT code (6 atoms): 9 s on 16 vCPUs (AMD EPYC).", "HSE06 relaxation of the host's own cell in our DFT code (6 atoms): 38 s on 8 vCPUs (Intel Xeon).", "HSE06 band edges of the host in our DFT code (6 atoms): 15 s on 8 vCPUs (AMD EPYC).", "DD-RSH-CAM single point, with a search for lower states, in our DFT code, 2 runs (72 atoms): 762 to 1,784 s each on 8 vCPUs (AMD EPYC, Intel Xeon).", "DD-RSH-CAM relaxation, with a search for lower states, in our DFT code, 7 runs (72 atoms): 475 to 4,991 s each on 8 vCPUs (AMD EPYC, Intel Xeon).", "DD-RSH-CAM band edges of the host in our DFT code (6 atoms): 15 s on 16 vCPUs (AMD EPYC).", "DD-RSH-CAM relaxation of the host's own cell in our DFT code (6 atoms): 37 s on 8 vCPUs (AMD EPYC).", "DD-RSH-CAM band edges of the host in our DFT code (6 atoms): 45 s on 8 vCPUs (Intel Xeon).", "r²SCAN single point, with a search for lower states, in our DFT code, 4 runs (72 atoms): 51 to 100 s each on 8 vCPUs (AMD EPYC, Intel Xeon).", "r²SCAN single point of a reference in our DFT code, 2 runs (1 to 2 atoms): 4 to 7 s each on 8 vCPUs (AMD EPYC).", "G₀W₀ of the host in our DFT code (6 atoms): 7 s on 16 vCPUs (AMD EPYC).", "G₀W₀ of a doped supercell in our DFT code, 2 runs (72 atoms): 63 to 81 s each on 16 vCPUs (AMD EPYC, Intel Xeon)."]}